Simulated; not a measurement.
{"formula": "CsBiSiS4", "space_group": "P2_1/c", "property": "phonon spectrum", "method": {"name": "harmonic phonons by finite displacements in r²SCAN+rVV10", "program": "The DFT code for the forces and phonopy 4.13 for the interpolation, with our own scripts for the force constants and sums", "known_error": "In our tests of r²SCAN on insulators without moments, the highest optical frequency at Γ, without any longitudinal shift, was typically 1.3% from the measured one (91 crystals) and the entropy at 298 K 1.2% (62), with nine in ten within about 6 and 4%, but one soft polar mode was 30% too low."}, "notes": ["The force constants are from frozen waves at 8 distinct wavevectors, on a superlattice that is at least 13 Å across.", "The LO–TO splitting is from Born charges and ε∞ found by perturbation theory with r²SCAN.", "The optical frequencies at Γ are without the shift of the longitudinal modes.", "The sums over the modes are given whether or not the crystal survives to each temperature, and leave out anharmonicity and thermal expansion.", "An instability between the calculated wavevectors could be missed, as could a weak one to a uniform strain.", "The Debye temperature is that of a Debye spectrum with the same mean frequency, and can lie far from the usual one, which rests on the sound waves.", "The dispersion's lines are in the reciprocal axes of the conventional cell, and run from Γ up to the wave that doubles the primitive cell. A point with * is interpolated, which is least sure for the lowest branches, and can make a real mode imaginary. At ζ = 0 the longitudinal modes have their shift for that direction.", "Wavevectors q are in the reciprocal axes of the conventional cell.", "The vibrations are calculated without spin–orbit coupling, which can shift them with such heavy atoms.", "The remaining notes are on the crystal's structure and ground state.", "Without spin–orbit coupling, the gap in r²SCAN+rVV10 of a compound of Pb, Bi or Po can be far wider than the real one, as it is in PbTe and Bi₂Te₃.", "With spin–orbit coupling a gap in r²SCAN+rVV10 is usually too narrow, so it needn't be nearer the real one than the gap without."], "structure": {"cell": {"a": 9.348, "b": 6.856, "c": 12.892, "beta": 109.01}, "sites": [["Cs", "4e", 0.0676, 0.2492, 0.3917], ["Bi", "4e", 0.448, 0.6606, 0.6307], ["Si", "4e", 0.3244, 0.7492, 0.3482], ["S", "4e", 0.1888, 0.7436, 0.4506], ["S", "4e", 0.2844, 0.5172, 0.2341], ["S", "4e", 0.2929, 0.4887, 0.756], ["S", "4e", 0.4406, 0.2169, 0.0533]], "relaxed_in": "r²SCAN+rVV10", "starting_structure": "a measured one from the Crystallography Open Database"}, "values": {"has_imaginary_modes": false, "highest_frequency_cm-1": 579, "optical_frequencies_at_gamma_cm-1": [32, 35, 36, 38, 41, 41, 42, 46, 46, 51, 55, 56, 59, 62, 62, 62, 68, 70, 72, 77, 79, 81, 82, 89, 96, 101, 104, 112, 113, 122, 125, 131, 136, 140, 142, 146, 153, 154, 158, 159, 162, 174, 177, 180, 185, 191, 194, 198, 206, 216, 228, 230, 232, 243, 244, 245, 247, 258, 264, 266, 274, 276, 283, 283, 291, 394, 394, 396, 397, 494, 496, 499, 501, 520, 523, 523, 525, 546, 554, 558, 568], "highest_longitudinal_frequency_at_gamma_cm-1": 578, "frequencies_at_zone_boundary_cm-1": {"q = (1/2, 0, 0)": [21, 21, 26, 27, 32, 36, 36, 42, 42, 45, 46, 46, 51, 55, 55, 56, 57, 62, 68, 70, 70, 73, 75, 79, 82, 85, 90, 100, 103, 103, 112, 112, 121, 124, 131, 136, 140, 142, 151, 154, 158, 161, 161, 163, 173, 179, 181, 182, 192, 195, 198, 205, 217, 228, 229, 232, 242, 243, 244, 247, 258, 263, 268, 277, 280, 283, 283, 290, 393, 395, 396, 396, 493, 496, 501, 505, 520, 523, 523, 524, 549, 551, 553, 579], "q = (0, 0, 1/2)": [22, 22, 26, 26, 33, 33, 37, 37, 41, 41, 49, 49, 52, 52, 57, 57, 60, 60, 65, 65, 70, 70, 77, 77, 85, 85, 92, 92, 105, 105, 113, 113, 124, 124, 139, 139, 146, 146, 148, 148, 158, 158, 169, 169, 177, 177, 186, 186, 195, 195, 198, 198, 225, 225, 230, 230, 242, 242, 248, 248, 267, 267, 272, 272, 279, 279, 289, 289, 394, 394, 397, 397, 495, 495, 502, 502, 521, 521, 525, 525, 552, 552, 570, 570], "q = (1/2, 0, 1/2)": [27, 27, 29, 29, 33, 33, 39, 39, 42, 42, 47, 47, 54, 54, 56, 56, 59, 59, 67, 67, 73, 73, 74, 74, 80, 80, 95, 95, 105, 105, 111, 111, 125, 125, 136, 136, 146, 146, 151, 151, 159, 159, 169, 169, 177, 177, 181, 181, 195, 195, 198, 198, 223, 223, 229, 229, 242, 242, 247, 247, 265, 265, 274, 274, 279, 279, 287, 287, 394, 394, 396, 396, 494, 494, 504, 504, 521, 521, 524, 524, 548, 548, 572, 572], "q = (1/2, 1/2, 0)": [29, 29, 37, 37, 40, 40, 43, 43, 45, 45, 53, 53, 56, 56, 59, 59, 63, 63, 70, 70, 73, 73, 81, 81, 96, 96, 100, 100, 105, 105, 115, 115, 124, 124, 132, 132, 138, 138, 142, 142, 159, 159, 164, 164, 178, 178, 181, 181, 196, 196, 201, 201, 224, 224, 236, 236, 243, 243, 250, 250, 258, 258, 266, 266, 280, 280, 284, 284, 392, 392, 394, 394, 497, 497, 499, 499, 530, 530, 536, 536, 544, 544, 558, 558], "q = (0, 1/2, 0)": [30, 30, 33, 33, 38, 38, 46, 46, 46, 46, 49, 49, 54, 54, 62, 62, 64, 64, 70, 70, 72, 72, 79, 79, 96, 96, 101, 101, 105, 105, 115, 115, 124, 124, 132, 132, 138, 138, 142, 142, 159, 159, 165, 165, 178, 178, 182, 182, 195, 195, 201, 201, 224, 224, 236, 236, 243, 243, 250, 250, 257, 257, 266, 266, 280, 280, 285, 285, 392, 392, 394, 394, 496, 496, 498, 498, 530, 530, 538, 538, 546, 546, 557, 557], "q = (0, 1/2, 1/2)": [31, 31, 34, 34, 39, 39, 45, 45, 46, 46, 54, 54, 57, 57, 60, 60, 60, 60, 70, 70, 73, 73, 81, 81, 92, 92, 97, 97, 108, 108, 113, 113, 121, 121, 133, 133, 135, 135, 144, 144, 164, 164, 165, 165, 179, 179, 181, 181, 197, 197, 199, 199, 223, 223, 236, 236, 245, 245, 245, 245, 262, 262, 266, 266, 282, 282, 282, 282, 392, 392, 394, 394, 496, 496, 498, 498, 528, 528, 538, 538, 548, 548, 556, 556], "q = (1/2, 1/2, 1/2)": [32, 32, 35, 35, 39, 39, 43, 43, 46, 46, 52, 52, 55, 55, 63, 63, 64, 64, 69, 69, 74, 74, 80, 80, 92, 92, 97, 97, 109, 109, 113, 113, 120, 120, 134, 134, 136, 136, 143, 143, 164, 164, 164, 164, 178, 178, 180, 180, 197, 197, 199, 199, 224, 224, 236, 236, 244, 244, 245, 245, 263, 263, 267, 267, 281, 281, 282, 282, 392, 392, 394, 394, 496, 496, 499, 499, 529, 529, 536, 536, 548, 548, 556, 556]}, "dispersion_cm-1": {"(ζ, 0, 0)": {"ζ = 0": [0, 0, 0, 32, 35, 36, 38, 41, 41, 42, 46, 46, 51, 55, 56, 59, 62, 62, 62, 68, 70, 71, 77, 79, 82, 85, 93, 96, 104, 105, 112, 113, 122, 125, 131, 136, 140, 141, 153, 154, 158, 159, 162, 164, 174, 180, 180, 185, 191, 194, 198, 206, 216, 228, 230, 232, 243, 244, 245, 247, 258, 266, 268, 274, 281, 283, 283, 291, 394, 394, 396, 397, 494, 496, 501, 505, 520, 523, 523, 525, 546, 557, 558, 568], "ζ = 1/4*": [12, 14, 29, 30, 33, 34, 35, 41, 42, 43, 44, 46, 52, 54, 55, 58, 59, 63, 65, 68, 69, 73, 77, 78, 83, 84, 92, 97, 103, 105, 112, 112, 122, 124, 131, 136, 140, 142, 152, 154, 159, 160, 162, 163, 174, 179, 181, 184, 191, 195, 198, 206, 217, 228, 230, 232, 243, 244, 244, 247, 258, 264, 268, 276, 280, 283, 283, 290, 393, 395, 396, 397, 493, 496, 501, 505, 520, 523, 523, 524, 548, 553, 555, 574], "ζ = 1/2": [21, 21, 26, 27, 32, 36, 36, 42, 42, 45, 46, 46, 51, 55, 55, 56, 57, 62, 68, 70, 70, 73, 75, 79, 82, 85, 90, 100, 103, 103, 112, 112, 121, 124, 131, 136, 140, 142, 151, 154, 158, 161, 161, 163, 173, 179, 181, 182, 192, 195, 198, 205, 217, 228, 229, 232, 242, 243, 244, 247, 258, 263, 268, 277, 280, 283, 283, 290, 393, 395, 396, 396, 493, 496, 501, 505, 520, 523, 523, 524, 549, 551, 553, 579]}, "(0, ζ, 0)": {"ζ = 0": [0, 0, 0, 32, 35, 36, 38, 41, 42, 44, 46, 46, 51, 55, 56, 59, 62, 62, 66, 68, 70, 71, 77, 79, 81, 89, 96, 101, 104, 106, 112, 115, 125, 131, 133, 136, 141, 142, 146, 153, 155, 158, 162, 164, 174, 177, 180, 187, 191, 195, 198, 206, 216, 228, 232, 236, 243, 244, 245, 247, 258, 264, 269, 274, 276, 283, 287, 291, 394, 394, 396, 397, 495, 496, 499, 501, 523, 523, 525, 543, 546, 554, 558, 568], "ζ = 1/4*": [18, 21, 32, 34, 34, 37, 40, 43, 45, 45, 47, 52, 52, 54, 57, 60, 64, 64, 64, 69, 71, 75, 78, 80, 92, 93, 100, 102, 103, 106, 113, 115, 125, 125, 132, 136, 139, 141, 145, 148, 155, 158, 164, 165, 176, 177, 182, 185, 193, 194, 201, 202, 218, 230, 233, 237, 241, 244, 248, 250, 256, 262, 267, 269, 277, 282, 286, 289, 393, 393, 395, 395, 495, 497, 498, 500, 527, 527, 530, 542, 545, 550, 556, 563], "ζ = 1/2": [30, 30, 33, 33, 38, 38, 46, 46, 46, 46, 49, 49, 54, 54, 62, 62, 64, 64, 70, 70, 72, 72, 79, 79, 96, 96, 101, 101, 105, 105, 115, 115, 124, 124, 132, 132, 138, 138, 142, 142, 159, 159, 165, 165, 178, 178, 182, 182, 195, 195, 201, 201, 224, 224, 236, 236, 243, 243, 250, 250, 257, 257, 266, 266, 280, 280, 285, 285, 392, 392, 394, 394, 496, 496, 498, 498, 530, 530, 538, 538, 546, 546, 557, 557]}, "(0, 0, ζ)": {"ζ = 0": [0, 0, 0, 32, 35, 36, 38, 41, 41, 42, 46, 46, 51, 55, 59, 59, 62, 62, 62, 68, 70, 71, 77, 79, 81, 82, 91, 96, 104, 111, 112, 113, 122, 131, 136, 140, 141, 143, 149, 153, 158, 159, 162, 171, 174, 180, 185, 187, 191, 194, 198, 206, 216, 228, 230, 232, 243, 244, 245, 258, 261, 266, 266, 274, 283, 283, 284, 291, 394, 394, 397, 397, 494, 496, 501, 502, 520, 523, 525, 525, 546, 558, 568, 572], "ζ = 1/4*": [12, 12, 22, 30, 34, 37, 37, 39, 40, 41, 43, 50, 51, 53, 58, 59, 61, 62, 63, 68, 69, 71, 77, 78, 83, 83, 91, 94, 104, 108, 112, 114, 122, 128, 137, 141, 143, 144, 149, 151, 158, 158, 165, 171, 175, 179, 185, 187, 193, 194, 197, 204, 219, 227, 230, 232, 243, 243, 246, 252, 266, 266, 268, 273, 280, 282, 287, 290, 394, 394, 397, 397, 494, 495, 501, 502, 521, 522, 525, 525, 548, 556, 569, 572], "ζ = 1/2": [22, 22, 26, 26, 33, 33, 37, 37, 41, 41, 49, 49, 52, 52, 57, 57, 60, 60, 65, 65, 70, 70, 77, 77, 85, 85, 92, 92, 105, 105, 113, 113, 124, 124, 139, 139, 146, 146, 148, 148, 158, 158, 169, 169, 177, 177, 186, 186, 195, 195, 198, 198, 225, 225, 230, 230, 242, 242, 248, 248, 267, 267, 272, 272, 279, 279, 289, 289, 394, 394, 397, 397, 495, 495, 502, 502, 521, 521, 525, 525, 552, 552, 570, 570]}}, "density_of_states": {"bin_width_cm-1": 40, "percent_of_modes": [8, 20, 10, 11, 11, 6, 11, 4, 0, 5, 0, 0, 5, 8, 1]}, "mean_frequency_cm-1": 206, "mean_frequency_by_element_cm-1": {"Cs": 54, "Bi": 73, "Si": 394, "S": 230}, "debye_temperature_of_the_mean_frequency_K": 395, "widest_gap_cm-1": 101, "branch_groups": [{"branches": 52, "range_cm-1": [0, 206], "kinetic_energy_percent": {"S": 48, "Cs": 23, "Bi": 23}}, {"branches": 16, "range_cm-1": [216, 291], "kinetic_energy_percent": {"S": 91}}, {"branches": 4, "range_cm-1": [392, 397], "kinetic_energy_percent": {"S": 99}}, {"branches": 4, "range_cm-1": [493, 507], "kinetic_energy_percent": {"Si": 61, "S": 38}}, {"branches": 8, "range_cm-1": [520, 579], "kinetic_energy_percent": {"Si": 64, "S": 36}}], "zero_point_energy_meV_per_atom": 38.3, "vibrational_free_energy_meV_per_atom": {"50 K": 37, "100 K": 32, "200 K": 10, "298 K": -21, "600 K": -159, "1000 K": -399}, "vibrational_entropy_J_per_K_mol_atoms": {"50 K": 6.3, "100 K": 14.3, "200 K": 26.4, "298 K": 34.9, "600 K": 51.2, "1000 K": 63.7}, "isochoric_heat_capacity_J_per_K_mol_atoms": {"50 K": 8.6, "100 K": 14.6, "200 K": 20.1, "298 K": 22.3, "600 K": 24.2, "1000 K": 24.7}, "isochoric_specific_heat_at_298_K_J_per_g_K": 0.313, "mean_on_site_force_constant_N_per_m": {"Cs": 27, "Bi": 98, "Si": 311, "S": 131}, "rms_displacement_along_one_axis_at_298_K_Å": {"Cs": 0.17, "Bi": 0.124, "Si": 0.112, "S": 0.128}, "rms_displacement_along_one_axis_at_0_K_Å": {"Cs": 0.052, "Bi": 0.038, "Si": 0.05, "S": 0.057}, "rms_displacement_by_axis_at_298_K_Å": {"Cs": {"a": 0.134, "b": 0.158, "c": 0.211}, "Bi": {"a": 0.129, "b": 0.127, "c": 0.11}, "Si": {"a": 0.115, "b": 0.111, "c": 0.105}, "S": {"a": 0.128, "b": 0.128, "c": 0.125}}}, "ground_state": {"method": "r²SCAN+rVV10", "program": "dft", "energy_above_hull_meV_per_atom": 0, "magnetic_order": "none"}, "notes_on_the_results": {"notes": ["The zone's boundary is listed only where a wave doubles the cell. The softest mode there has 61% of its kinetic energy on Bi and 30% on S, and moves the atoms mostly along c."]}, "run_times": {"this_property": ["r²SCAN+rVV10 single point, 190 runs: from 13 s (28 atoms, 32 k-points) to 3.1 min (56 atoms, 16 k-points) on 16 vCPUs, summing to 4.0 h.", "r²SCAN DFPT permittivity and Born charges with their ground state (28 atoms, 24 k-points, further k-points of its own for the field's response): 98 s on 16 vCPUs (Intel Xeon).", "phonopy, phonon spectrum and thermal properties from given force constants (28 atoms): 6 s on 4 vCPUs (AMD EPYC).", "phonopy, phonon density of states from given force constants (28 atoms): 3 s on 4 vCPUs (AMD EPYC).", "phonopy, phonon dispersion from given force constants (28 atoms): 2 s on 4 vCPUs (AMD EPYC).", "Together these used 64 vCPU-hours."]}}